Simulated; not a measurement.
{"formula": "Mg(CH2N5)2·4H2O", "space_group": "P-1", "property": "Bader charges", "method": {"name": "r²SCAN+rVV10, with Bader's analysis of the density", "program": "our DFT code", "known_error": "In our tests on over 100 crystals, our DFT code's and VASP's mean charges of an element differed by 0.01 e in the median, and by about 0.3 e at most, in perchlorates, where our DFT code's match a calculation with all the electrons."}, "notes": ["Sites are numbered by element in the order of the structure's list, and are given only where an element's atoms differ by 0.05 e or more.", "A Bader charge is not an oxidation state: in a salt it's usually smaller, and in an alloy it also counts how the atoms share the space.", "Our own script averages the atoms' charges, and gives any maximum of the density on a bond between two like atoms of a non-metal or metalloid to those atoms.", "The remaining notes are on the crystal's structure and ground state.", "In a crystal of molecules, the gap in r²SCAN+rVV10 was typically 35 to 45% narrower than by G₀W₀ in our tests."], "structure": {"cell": {"a": 5.857, "b": 7.367, "c": 7.061, "alpha": 105.92, "beta": 110.98, "gamma": 107.17}, "sites": [["Mg", "1a", 0, 0, 0], ["C", "2i", 0.0298, 0.4323, 0.6957], ["O", "2i", 0.2834, 0.0297, 0.2959], ["O", "2i", 0.2868, 0.1038, 0.9015], ["N", "2i", 0.0443, 0.3179, 0.1502], ["N", "2i", 0.1549, 0.637, 0.8294], ["N", "2i", 0.1554, 0.3148, 0.6334], ["N", "2i", 0.2361, 0.6481, 0.364], ["N", "2i", 0.2745, 0.4851, 0.2639], ["H", "2i", 0.0365, 0.1971, 0.4763], ["H", "2i", 0.2455, 0.1827, 0.8116], ["H", "2i", 0.2927, 0.9019, 0.3036], ["H", "2i", 0.3446, 0.4039, 0.6594], ["H", "2i", 0.4653, 0.147, 0.4083], ["H", "2i", 0.4851, 0.182, 0.0041]], "relaxed_in": "r²SCAN+rVV10", "starting_structure": "a calculated one from the Materials Cloud three-dimensional crystals database, as copied in the data set Massive Atomic Diversity"}, "values": {"mean_charges_e": {"Mg": 1.77, "C": 1.55, "O": -1.31, "N": -0.65, "H": 0.57}, "charges_of_unlike_sites_e": {"N1": -0.27, "N2": -0.77, "N3": -1.26, "N4": -0.8, "N5": -0.15, "H1": 0.45, "H2": 0.61, "H3": 0.61, "H4": 0.49, "H5": 0.64, "H6": 0.64}, "mean_basin_volumes_Å3": {"Mg": 4.7, "C": 5.0, "O": 18.0, "N": 13.2, "H": 2.2}}, "ground_state": {"method": "r²SCAN+rVV10", "program": "our DFT code", "energy_above_hull_meV_per_atom": 137, "magnetic_order": "none"}, "run_times": {"this_property": ["Our DFT code, r²SCAN+rVV10 single point with Bader charges (29 atoms, 175 k-points): 16 s on 16 vCPUs (AMD EPYC)."]}}